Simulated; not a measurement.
{"formula": "LiEuAs", "space_group": "Pnma", "property": "Bader charges", "method": {"name": "r²SCAN, with Bader's analysis of the density", "program": "our DFT code", "known_error": "In our tests on over 100 crystals, our DFT code's and VASP's mean charges of an element differed by 0.01 e in the median, and by about 0.3 e at most, in perchlorates, where our DFT code's match a calculation with all the electrons."}, "notes": ["A Bader charge is not an oxidation state: in a salt it's usually smaller, and in an alloy it also counts how the atoms share the space.", "Our own script averages the atoms' charges, and gives any maximum of the density on a bond between two like atoms of a non-metal or metalloid to those atoms.", "Electrons between the atoms, as in an electride, count as an atom's unless the density has a maximum there.", "The remaining notes are on the crystal's structure and ground state.", "r²SCAN can make the volume of a compound of divalent Eu 5% too small.", "r²SCAN can choose the wrong magnetic order in a metal."], "caution": "The crystal's structure or ground state is in some doubt; see the notes after the results.", "values": {"mean_charges_e": {"Li": 0.85, "Eu": 1.27, "As": -2.12}, "mean_basin_volumes_Å3": {"Li": 3.7, "Eu": 21.9, "As": 40.1}}, "structure": {"cell": {"a": 7.44, "b": 4.443, "c": 7.951}, "sites": [["Li", "4c", 0.1569, 0.25, 0.072], ["Eu", "4c", 0.0095, 0.25, 0.7042], ["As", "4c", 0.2736, 0.25, 0.4039]], "relaxed_in": "r²SCAN", "starting_structure": "a calculated one from the Materials Project"}, "ground_state": {"method": "r²SCAN", "program": "our DFT code", "energy_above_hull_meV_per_atom": 0, "magnetic_order": "ferromagnetic"}, "notes_on_the_results": {"notes": ["The remaining notes are on the crystal's structure and ground state.", "r²SCAN puts europium's filled 4f states too high, which often closes a gap, and then makes its magnetic order unreliable. In that functional the crystal's electrons nearly fill whole bands, so the real one may well be a semiconductor."]}, "run_times": {"this_property": ["Our DFT code, r²SCAN single point with Bader charges (12 atoms, 512 k-points, spin-polarised): 81 s on 16 vCPUs (AMD EPYC)."]}}